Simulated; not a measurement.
{"formula": "SrAc2PtO6", "space_group": "P2_1/c", "property": "relaxed structure and formation energy", "method": {"name": "r²SCAN", "program": "dft", "known_error": "On oxides and halides in our tests, it missed measured formation enthalpies by 0.07 eV per atom and volumes by 1% on average."}, "notes": ["A learned potential took the relaxation's first steps, and DFT finished it. No distortion of lower symmetry was looked for, except any that an order of spins or orbitals brings, so the crystal may be unstable against one.", "The values with spin–orbit coupling rest on a further run, with no atom moved. All the others leave it out.", "The hull is built from a list of measured and predicted phases of these elements, in the same method. Most of those were relaxed by a learned potential and then loosely by DFT, which in a few left the potential's cell as it was.", "In our tests the cohesive energies of 22 transition metals missed by 0.4 eV per atom on average, and a compound carries its elements' errors in proportion.", "A label such as O1 counts that element's sites, in the structure's order.", "The formation energy is relative to fcc Sr (ferromagnetic in r²SCAN, unlike the real metal; the moments lower that metal by about 8 meV per Sr atom), fcc Pt, fcc Ac and O₂ molecules.", "Our list of phases has no other structure of this formula, so none was compared.", "Actinium has no stable isotope, so this crystal is radioactive.", "In our tests on compounds of Rh, Ir, Pd, Pt or Au with oxygen or a halogen, the gap in r²SCAN was typically 30 to 50% narrower than HSE06's, which may itself be too wide.", "With spin–orbit coupling a gap in r²SCAN is usually too narrow, so it needn't be nearer the real one than the gap without."], "values": {"formation_energy_eV_per_atom": -2.677, "energy_above_hull_meV_per_atom": 4, "cohesive_energy_eV_per_atom": 5.83, "band_gap_eV": 2.72, "gap_is_direct": false, "least_direct_gap_eV": 2.76, "density_g_per_cm3": 9.02, "volume_Å3_per_atom": 15.33, "magnetic_order": "none", "formation_energy_with_spin_orbit_eV_per_atom": -2.685, "band_gap_with_spin_orbit_eV": 2.6, "least_direct_gap_with_spin_orbit_eV": 2.62, "dimensions_of_bonding": 3, "is_polar": false, "nearest_neighbours_Å": {"Pt–O": 2.03, "Sr–O": 2.39, "Ac–O": 2.5}, "neighbours": {"Sr": "6 O (2 at 2.39, 2 at 2.41 and 2 at 2.43 Å) [SrO₆ octahedron, angles 86 to 94°]", "Pt": "6 O (2 at 2.03, 2 at 2.04 and 2 at 2.05 Å) [PtO₆ octahedron]", "Ac": "8 O at 2.50 to 3.05 Å [1 more O at 3.53 Å]", "O1": "1 Pt at 2.04 Å, 1 Sr at 2.41 Å and 2 Ac at 2.50 and 2.58 Å", "O2": "1 Pt at 2.03 Å, 1 Sr at 2.39 Å and 3 Ac (1 at 2.52, 1 at 2.83 and 1 at 3.00 Å)", "O3": "1 Pt at 2.05 Å, 1 Sr at 2.43 Å and 3 Ac (1 at 2.54, 1 at 2.75 and 1 at 3.05 Å)"}, "shortest_distances_of_other_pairs_Å": {"Sr–Ac": 3.45, "Pt–Ac": 3.47}, "lowest_mixture_of_other_formulas": [{"formula": "Ac5Pt2O12", "space_group": "C2/m", "share_of_atoms": 0.524, "formation_energy_eV_per_atom": -2.675, "structure_is_from": "Alexandria"}, {"formula": "Sr4PtO6", "space_group": "R-3c", "share_of_atoms": 0.275, "formation_energy_eV_per_atom": -2.488, "structure_is_from": "the Materials Project"}, {"formula": "Ac4PtO7", "space_group": "C2/m", "share_of_atoms": 0.176, "formation_energy_eV_per_atom": -3.129, "structure_is_from": "Alexandria"}, {"formula": "Ac4Pt6O19", "space_group": "I23", "share_of_atoms": 0.025, "formation_energy_eV_per_atom": -1.816, "structure_is_from": "Alexandria"}], "energy_above_that_mixture_meV_per_atom": 4}, "structure": {"cell": {"a": 5.886, "b": 6.16, "c": 10.241, "beta": 124.36}, "sites": [["Sr", "2a", 0, 0, 0], ["Pt", "2d", 0.5, 0, 0.5], ["Ac", "4e", 0.2649, 0.0554, 0.7485], ["O", "4e", 0.1676, 0.0437, 0.2741], ["O", "4e", 0.2695, 0.6818, 0.0499], ["O", "4e", 0.3881, 0.2249, 0.0625]], "relaxed_in": "r²SCAN", "before_relaxation": {"source": "a calculated one from the Alexandria database", "space_group": "P2_1/c", "cell": {"a": 5.918, "b": 6.229, "c": 10.309, "beta": 124.26}, "sites": [["Sr", "2a", 0, 0, 0], ["Pt", "2d", 0.5, 0, 0.5], ["Ac", "4e", 0.2655, 0.0568, 0.7475], ["O", "4e", 0.1611, 0.0506, 0.2745], ["O", "4e", 0.2687, 0.6813, 0.0516], ["O", "4e", 0.3936, 0.2242, 0.0672]]}}, "notes_on_the_results": {"notes": ["Through its 6 O, Sr shares faces with 2 Ac, edges with 4 Ac, and corners with 6 Pt and 2 Ac. Through its 6 O, Pt shares faces with 2 Ac, edges with 4 Ac, and corners with 6 Sr and 2 Ac. Through its 8 O, Ac shares faces with 1 Sr and 1 Pt, edges with 2 Sr, 2 Pt and 4 Ac, and corners with 1 Sr, 1 Pt and 6 Ac.", "No moments survive from a start with parallel spins.", "The band gap is indirect, from the zone-boundary point k = (0.5, 0, 0) to the zone-boundary point k = (0.5, 0.5, −0.5). The least direct gap lies at the zone-boundary point k = (0.5, 0.5, −0.5). Here k is in the reciprocal axes of the conventional cell."]}, "run_times": {"relaxation_and_ground_state": ["The learned potential PET-MAD, first guess at the structure, which DFT may not use (20 atoms): 9 s on 4 vCPUs (AMD EPYC).", "r²SCAN single point, 2 runs (20 atoms): 16 s (24 k-points) and 1.8 min (36 k-points, spin-polarised) on 4 vCPUs (Intel Xeon).", "r²SCAN single point (20 atoms, 126 k-points): 28 s on 16 vCPUs (Intel Xeon).", "r²SCAN relaxation (20 atoms, 36 k-points, 7 steps): 53 s on 16 vCPUs (Intel Xeon).", "r²SCAN single point with band energies, 2 runs (20 atoms, 36 k-points): 14 s (bands at 37 k-points) and 32 s (bands at 98 k-points) on 16 vCPUs (Intel Xeon).", "r²SCAN single point with band energies (20 atoms, 36 k-points, bands at 10 k-points): 34 s on 4 vCPUs (Intel Xeon).", "r²SCAN+SOC single point with band energies, 2 runs (20 atoms, 24 k-points): 2.2 min (bands at 13 k-points) and 34 min (with a search for the band edges over many further k-points) on 16 vCPUs (Intel Xeon).", "Together these used 10 vCPU-hours."]}}